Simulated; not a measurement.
{"formula": "PbBi2CdO6", "space_group": "R3", "property": "lattice thermal conductivity", "of": {"temperature_K": 300}, "method": {"name": "the phonons' Boltzmann equation with three-phonon, four-phonon and isotope scattering, and wave-like tunnelling between branches, on forces from r²SCAN", "program": "The DFT code, phono3py 4.13 and FourPhonon 1.3, with our own scripts for the force constants", "known_error": "In our test of r²SCAN near 300 K on 7 crystals with such strongly damped phonons, it was typically a factor of 1.4 from the measured value, and mostly too low."}, "notes": ["The crystal is taken as perfectly ordered, and any mixing of its elements on one kind of site, as in a solid solution, would usually lower the conductivity, and greatly if their masses differ widely.", "The conductivity is a mean over directions, for the perfect lattice as it is at 0 K, whether or not that survives to this temperature.", "The force constants were fitted to the forces in 142 randomly displaced supercells, with Born charges found by perturbation theory with r²SCAN.", "The strongest bonds set the cubic forces' share, which says little of a loosely held atom.", "The carriers' medians are weighted by the heat that each mode carries, and that of the free path needn't be the product of the other two. These medians follow whichever modes still carry the heat, so more scattering can raise them.", "Branches are counted from the lowest at each wavevector.", "The phonons' mesh has 729 wavevectors, and a listed mode's share of the heat is that of all its equivalent wavevectors together. The modes nearest Γ also stand for the longer waves that the mesh misses, so their shares, and those of the lowest frequencies, depend on the mesh.", "Tunnelling between branches is in the conductivity, and is left out of the shares of the heat and of the medians.", "An element's sites are numbered in the order in which the structure lists them.", "Wavevectors q are in the reciprocal axes of the conventional cell.", "The vibrations are calculated without spin–orbit coupling, which can shift them with such heavy atoms.", "The remaining notes are on the crystal's structure and ground state.", "The gap of an oxide of Zn, Cd, In or tetravalent Sn in r²SCAN is often half the real one."], "caution": "Some of these results are doubtful; see the notes after them.", "values": {"conductivity_W_per_m_K": 2.7, "conductivity_by_axis_W_per_m_K": {"a": 2.8, "b": 2.8, "c": 2.6}, "isotopically_pure_conductivity_W_per_m_K": 2.7, "conductivity_in_100_nm_grains_W_per_m_K": 2.1, "conductivity_by_axis_within_one_100_nm_grain_W_per_m_K": {"a": 2.2, "b": 2.2, "c": 1.9}, "frequency_below_which_heat_is_carried_in_100_nm_grains_cm-1": {"50%": 44, "90%": 141}, "percent_of_heat_by_the_lowest_three_branches_in_100_nm_grains": 71, "lattice_thermal_diffusivity_mm2_per_s": 1.2, "isochoric_heat_capacity_MJ_per_m3_K": 2.33, "heat_carriers": {"median_free_path_nm": 27, "median_speed_km_per_s": 1.8, "median_lifetime_ps": 13, "percent_of_heat_capacity_that_carries_half_the_heat": 0.94}, "frequency_below_which_heat_is_carried_cm-1": {"50%": 38, "90%": 122}, "percent_of_heat_by_frequency_cm-1": {"0 to 25": 27, "25 to 50": 42, "50 to 75": 13, "75 to 100": 4, "100 to 125": 5, "125 to 150": 3, "150 to 175": 1, "175 to 200": 1, "200 to 225": 1, "over 225": 4}, "percent_of_heat_by_branch": {"1": 20, "2": 33, "3": 25, "4": 2, "5": 1, "6": 4, "7 to 30": 14}, "modes_that_carry_the_most_heat": [{"branch": 3, "at": "q = (1/9, 0, 0)", "equivalent_wavevectors": 6, "frequency_cm-1": 29, "speed_km_per_s": 4.1, "lifetime_ps": 23, "percent_of_heat": 6.4}, {"branch": 2, "at": "q = (0, 1/9, 1/3)", "equivalent_wavevectors": 6, "frequency_cm-1": 20, "speed_km_per_s": 1.9, "lifetime_ps": 79, "percent_of_heat": 4.6}, {"branch": 2, "at": "q = (1/9, 0, 0)", "equivalent_wavevectors": 6, "frequency_cm-1": 14, "speed_km_per_s": 1.8, "lifetime_ps": 71, "percent_of_heat": 4.0}, {"branch": 2, "at": "q = (1/9, 0, 1/3)", "equivalent_wavevectors": 6, "frequency_cm-1": 20, "speed_km_per_s": 1.9, "lifetime_ps": 63, "percent_of_heat": 3.4}, {"branch": 3, "at": "q = (0, 0, 1/3)", "equivalent_wavevectors": 2, "frequency_cm-1": 24, "speed_km_per_s": 3.0, "lifetime_ps": 55, "percent_of_heat": 3.3}, {"branch": 1, "at": "q = (0, 1/9, 1/3)", "equivalent_wavevectors": 6, "frequency_cm-1": 19, "speed_km_per_s": 1.9, "lifetime_ps": 56, "percent_of_heat": 3.0}, {"branch": 3, "at": "q = (1/9, 0, 1/3)", "equivalent_wavevectors": 6, "frequency_cm-1": 38, "speed_km_per_s": 3.5, "lifetime_ps": 14, "percent_of_heat": 2.8}, {"branch": 3, "at": "q = (0, 1/9, 1/3)", "equivalent_wavevectors": 6, "frequency_cm-1": 38, "speed_km_per_s": 3.7, "lifetime_ps": 13, "percent_of_heat": 2.7}], "heat_capacity_weighted_anharmonic_linewidth_percent_of_frequency": 5.1, "cubic_forces_at_classical_thermal_displacements_percent_of_harmonic": 17, "four_phonon_percent_of_heat_carrying_phonons_scattering": 10, "tunnelling_percent_of_conductivity": 16}, "structure": {"cell": {"a": 5.972, "c": 14.832}, "sites": [["Pb", "3a", 0, 0, 0], ["Bi", "3a", 0, 0, 0.214], ["Bi", "3a", 0, 0, 0.7139], ["Cd", "3a", 0, 0, 0.4908], ["O", "9b", 0.0293, 0.749, 0.1082], ["O", "9b", 0.0301, 0.4177, 0.276]], "relaxed_in": "r²SCAN", "starting_structure": "a calculated one from the Alexandria database"}, "ground_state": {"method": "r²SCAN", "program": "dft", "energy_above_hull_meV_per_atom": 23, "magnetic_order": "none"}, "notes_on_the_results": {"notes": ["The conductivity would be 10% higher without four-phonon scattering, and 1% lower in the relaxation-time approximation.", "Our own correction for the longest sound waves, which phono3py's mesh samples poorly, gives 12% of the conductivity.", "The grains' walls are taken to scatter every phonon. The conductivity in grains includes 0.44 W/(m K) of tunnelling, which was calculated again with the walls' scattering added to the modes' widths. The values by axis within one grain include tunnelling.", "Tunnelling isn't calculated again for the mean values without four-phonon scattering and with one isotope of each element, but is held at 0.44 W/(m K).", "By the fitted force constants, the lowest optical mode at Γ is 79 cm⁻¹, moving the atoms mostly perpendicular to c, with 78% of its kinetic energy on Bi (51% on Bi1 and 27% on Bi2) and 13% on Pb; and the lowest mode of the waves that double the cell, at q = (1/2, 0, 1/2), is 41 cm⁻¹, with 57% of its kinetic energy on Bi (44% on Bi1 and 12% on Bi2), 21% on Pb and 12% on O. A mode can be low because its atoms are heavy, so these shares needn't show which atom is held most loosely.", "At 300 K its phonons are strongly damped. Heat then also shifts their frequencies, which is left out, and can change the value by a third or more.", "A separate calculation of its harmonic spectrum, by frozen waves, found no imaginary mode at its own wavevectors."]}, "run_times": {"this_property": ["Drawing of randomly displaced supercells: 2 s on 4 vCPUs (AMD EPYC).", "r²SCAN single point, 132 runs: from 11 s (30 atoms, 4 k-points) to 55 s (50 atoms, 4 k-points) on 4 vCPUs (Intel Xeon), summing to 61 min.", "r²SCAN single point, 14 runs (50 atoms): from 9 s (12 k-points) to 40 s (2×2×2 k-mesh) on 16 vCPUs, summing to 3.6 min.", "r²SCAN DFPT permittivity and Born charges with their ground state (10 atoms, 98 k-points, further k-points of its own for the field's response): 12 s on 16 vCPUs (Intel Xeon).", "phono3py and FourPhonon, phonon Boltzmann transport with three-phonon scattering and randomly sampled four-phonon processes, after a fit of force constants to given forces (10 atoms, 729 three-phonon q-points): 3.1 min on 16 vCPUs (Intel Xeon).", "Together these used 5.9 vCPU-hours."]}}